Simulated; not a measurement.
{"formula": "HfAgIn2", "space_group": "P4/mmm", "property": "Bader charges", "method": {"name": "r²SCAN, with Bader's analysis of the density", "program": "our DFT code", "known_error": "In our tests on over 100 crystals, our DFT code's and VASP's mean charges of an element differed by 0.01 e in the median, and by about 0.3 e at most, in perchlorates, where our DFT code's match a calculation with all the electrons."}, "notes": ["A Bader charge is not an oxidation state: in a salt it's usually smaller, and in an alloy it also counts how the atoms share the space.", "Our own script averages the atoms' charges, and gives any maximum of the density on a bond between two like atoms of a non-metal or metalloid to those atoms.", "Electrons between the atoms, as in an electride, count as an atom's unless the density has a maximum there.", "The values leave out spin–orbit coupling."], "structure": {"cell": {"a": 4.404, "c": 4.214}, "sites": [["Hf", "1a", 0, 0, 0], ["Ag", "1c", 0.5, 0.5, 0], ["In", "2e", 0, 0.5, 0.5]], "relaxed_in": "r²SCAN", "starting_structure": "a calculated one from the Alexandria database"}, "values": {"mean_charges_e": {"Hf": 1.29, "Ag": -0.64, "In": -0.32}, "mean_basin_volumes_Å3": {"Hf": 16.6, "Ag": 21.0, "In": 22.1}}, "ground_state": {"method": "r²SCAN", "program": "our DFT code", "energy_above_hull_meV_per_atom": 12, "magnetic_order": "none"}, "run_times": {"this_property": ["Our DFT code, r²SCAN single point with Bader charges (4 atoms, 2,592 k-points): 27 s on 4 vCPUs (AMD EPYC)."]}}